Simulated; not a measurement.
{"formula": "WMoS4", "space_group": "Amm2", "property": "core-level binding energy in X-ray photoemission", "of": {"line": "W 4f7/2"}, "method": {"name": "HSE06 without the valence electrons' spin–orbit coupling, with a core electron taken out of one atom in a supercell of 48 atoms, and the valence electrons relaxed (ΔSCF)", "program": "dft", "known_error": "In our tests without moments, this calculation in HSE06 put 15 measured lines of elements past Ti too low by 0.4 to 2.8 eV, so only differences between one element's crystals should be set against measurements."}, "notes": ["The hole leaves the supercell charged. The DFT code adds 0.14 eV for its periodic images, with the electrons' permittivity of 5.3 to 13.9 that it gives in r²SCAN.", "Counted from the valence band's top, an energy tells as much of that top as of the atom's charge, and a spectrum that is counted from the Fermi level would lie higher.", "The energies are the calculation's own, with no measured line to set their scale. In the supercell, the DFT code's search for a lower state of the electrons was off. Satellites, vibrations and surfaces are left out.", "The remaining notes are on the crystal's structure and ground state.", "The gap in r²SCAN+rVV10 is typically 20 to 30% too narrow, by our tests."], "caution": "The crystal's structure or ground state is in some doubt; see the notes after the results.", "values": {"binding_energy_from_the_valence_band_top_eV": 32.02, "counted_from": "the valence band's top"}, "structure": {"cell": {"a": 3.179, "b": 12.642, "c": 5.488}, "sites": [["W", "2a", 0, 0, 0], ["Mo", "2b", 0.5, 0, 0.4978], ["S", "4d", 0, 0.1233, 0.3319], ["S", "4e", 0.5, 0.1231, 0.8329]], "relaxed_in": "r²SCAN+rVV10", "starting_structure": "a calculated one from the Open Quantum Materials Database"}, "ground_state": {"method": "r²SCAN+rVV10", "program": "dft", "energy_above_hull_meV_per_atom": 3, "magnetic_order": "none"}, "notes_on_the_results": {"notes": ["The same calculation in plain r²SCAN gives 32.79 eV. Part of that difference is the core's own, and alike in all of the element's crystals.", "The remaining notes are on the crystal's structure and ground state.", "The crystal's relaxation moved far from the starting structure."]}, "run_times": {"this_property": ["HSE06 single point (6 atoms, 64 k-points): 12 s on 16 vCPUs (AMD EPYC).", "r²SCAN DFPT permittivity and Born charges with their ground state (6 atoms, 320 k-points, further k-points of its own for the field's response): 15 s on 16 vCPUs (AMD EPYC).", "pydefect, image-charge correction: 2 s on 4 vCPUs (AMD EPYC).", "HSE06 ΔSCF core-level binding energy from a ground state and a spin-polarised core-hole run (48 atoms, 8 k-points): 11 min on 32 vCPUs (AMD EPYC).", "r²SCAN+rVV10 single point (6 atoms, 64 k-points): 6 s on 4 vCPUs (AMD EPYC).", "r²SCAN single point (6 atoms, 64 k-points): 6 s on 4 vCPUs (AMD EPYC).", "r²SCAN ΔSCF core-level binding energy from a ground state and a spin-polarised core-hole run (48 atoms, 8 k-points): 93 s on 16 vCPUs (AMD EPYC).", "Together these used 6.5 vCPU-hours."]}}